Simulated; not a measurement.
{"formula": "C11H16Cu3N6OS3", "space_group": "P-1", "property": "one free layer's structure and bands, and the energy to peel it off the crystal", "method": {"name": "r²SCAN+rVV10, with HSE06 for the gap that is marked so", "program": "dft", "known_error": "Layers with moments or a Hubbard U are all but untested against measurement, and in our tests of r²SCAN+rVV10 on others its exfoliation energies lay within the wide scatter of measurements for three crystals and 35% under the one measurement for a fourth, the gaps of 11 monolayers were on average a fifth narrower than tunnelling spectra give on a substrate (which itself narrows them), and the ionisation energies of three dichalcogenides were within 0.15 eV of the usual values on a substrate, so that with the narrow gaps their affinities came out 0.4 to 0.6 eV too large, while wide-gap BN's ionisation energy was 1.5 eV too small. Those tests were all without HSE06."}, "notes": ["Here k is in the reciprocal vectors of the layer's cell.", "The layer's values leave out spin–orbit coupling.", "The free layer keeps the order of spins that it has within the crystal, and no other was tried.", "The shortest contact between the crystal's layers is H–H.", "The layer was relaxed with about 14 Å of vacuum between its images, keeping its symmetry, and wasn't tested for distortions or unstable vibrations. Its cell is converged to about 0.3% by its stress, with any steps made between relaxations in fixed cells.", "The space group and the ground state are the bulk crystal's, as are the sizes of the errors in the later notes, though their warnings about the method hold for the layer too.", "The remaining notes are on the crystal's structure and ground state.", "r²SCAN binds monovalent Cu in oxides too weakly against divalent Cu and the metal, by about 0.1 eV for each Cu atom in our test against measurement. So it makes Cu₂O unstable against CuO and Cu, though the real one is stable.", "Without a U, the gap in r²SCAN+rVV10 of a compound with moments on an open d shell can be several times too narrow.", "r²SCAN+rVV10 can choose the wrong magnetic order, or give one to a crystal that really has none."], "caution": "Some of these results are doubtful; see the notes after them.", "structure": {"free_layer": {"layer_group_in_its_standard_setting": "p-1", "cell": {"a": 9.632, "b": 10.386, "gamma": 103.26}, "columns": ["element", "x", "y", "height_Å", "moment_within_its_sphere_μB"], "atoms": [["Cu", 0.4924, 0.0257, -1.783, 0.52], ["Cu", 0.08, 0.523, -1.168, 0.0], ["Cu", 0.8573, 0.9762, -0.514, 0.0], ["Cu", 0.1427, 0.0238, 0.514, 0.0], ["Cu", 0.92, 0.477, 1.168, 0.0], ["Cu", 0.5077, 0.9743, 1.783, -0.52], ["C", 0.5495, 0.9768, -4.557, 0.0], ["C", 0.4823, 0.0961, -4.521, 0.0], ["C", 0.5826, 0.7033, -3.873, 0.0], ["C", 0.6721, 0.2428, -3.265, 0.0], ["C", 0.4305, 0.2665, -3.09, 0.0], ["C", 0.54, 0.7988, -2.933, -0.01], ["C", 0.9887, 0.2267, -1.973, 0.0], ["C", 0.1886, 0.818, -1.583, 0.0], ["C", 0.5134, 0.7635, -1.538, 0.0], ["C", 0.4961, 0.6283, -0.995, 0.0], ["C", 0.838, 0.6841, -0.856, 0.0], ["C", 0.162, 0.3159, 0.856, 0.0], ["C", 0.5039, 0.3717, 0.995, 0.0], ["C", 0.4866, 0.2365, 1.538, 0.0], ["C", 0.8114, 0.182, 1.583, 0.0], ["C", 0.0113, 0.7733, 1.973, 0.0], ["C", 0.46, 0.2012, 2.933, 0.01], ["C", 0.5695, 0.7335, 3.09, 0.0], ["C", 0.3279, 0.7572, 3.265, 0.0], ["C", 0.4174, 0.2967, 3.873, 0.0], ["C", 0.5177, 0.9039, 4.521, 0.0], ["C", 0.4505, 0.0232, 4.557, 0.0], ["O", 0.5277, 0.1627, -0.477, 0.04], ["O", 0.4723, 0.8373, 0.477, -0.04], ["N", 0.5212, 0.1721, -3.277, 0.06], ["N", 0.5244, 0.9152, -3.257, 0.05], ["N", 0.1673, 0.7026, -1.571, 0.0], ["N", 0.9194, 0.1293, -1.508, 0.0], ["N", 0.8369, 0.7965, -0.802, 0.0], ["N", 0.5037, 0.8634, -0.769, 0.05], ["N", 0.4964, 0.1366, 0.769, -0.05], ["N", 0.1631, 0.2035, 0.802, 0.0], ["N", 0.0806, 0.8707, 1.508, 0.0], ["N", 0.8327, 0.2974, 1.571, 0.0], ["N", 0.4756, 0.0848, 3.257, -0.05], ["N", 0.4788, 0.8279, 3.277, -0.06], ["H", 0.5135, 0.1596, -5.399, 0.0], ["H", 0.501, 0.9101, -5.362, 0.0], ["H", 0.6142, 0.7477, -4.842, 0.0], ["H", 0.6643, 0.0068, -4.757, 0.0], ["H", 0.3664, 0.0613, -4.518, 0.0], ["H", 0.6935, 0.3178, -4.059, 0.0], ["H", 0.4941, 0.6173, -4.01, 0.0], ["H", 0.4482, 0.3401, -3.897, 0.0], ["H", 0.6713, 0.6675, -3.448, 0.0], ["H", 0.7409, 0.1741, -3.393, 0.0], ["H", 0.3185, 0.2151, -3.084, 0.0], ["H", 0.6965, 0.2913, -2.302, 0.0], ["H", 0.4568, 0.3165, -2.136, 0.0], ["H", 0.5292, 0.5622, -1.709, 0.0], ["H", 0.3846, 0.5879, -0.721, 0.0], ["H", 0.5599, 0.6311, -0.091, 0.0], ["H", 0.4401, 0.3689, 0.091, 0.0], ["H", 0.6154, 0.4121, 0.721, 0.0], ["H", 0.4708, 0.4378, 1.709, 0.0], ["H", 0.5432, 0.6835, 2.136, 0.0], ["H", 0.3035, 0.7087, 2.302, 0.0], ["H", 0.6815, 0.7849, 3.084, 0.0], ["H", 0.2591, 0.8259, 3.393, 0.0], ["H", 0.3287, 0.3325, 3.448, 0.0], ["H", 0.5518, 0.6599, 3.897, 0.0], ["H", 0.5059, 0.3827, 4.01, 0.0], ["H", 0.3064, 0.6822, 4.059, 0.0], ["H", 0.6336, 0.9387, 4.518, 0.0], ["H", 0.3357, 0.9932, 4.757, 0.0], ["H", 0.3858, 0.2523, 4.842, 0.0], ["H", 0.499, 0.0899, 5.362, 0.0], ["H", 0.4865, 0.8404, 5.399, 0.0], ["S", 0.0833, 0.3603, -2.682, 0.0], ["S", 0.2207, 0.9807, -1.586, 0.0], ["S", 0.8351, 0.5256, -0.943, 0.0], ["S", 0.1649, 0.4744, 0.943, 0.0], ["S", 0.7793, 0.0193, 1.586, 0.0], ["S", 0.9167, 0.6397, 2.682, 0.0]], "relaxed_in": "r²SCAN+rVV10"}, "bulk_crystal": {"cell": {"a": 9.746, "b": 9.982, "c": 10.398, "alpha": 96.26, "beta": 102.42, "gamma": 114.22}, "sites": [["Cu", "2i", 0.0893, 0.2016, 0.0628], ["Cu", "2i", 0.3576, 0.8896, 0.4517], ["Cu", "2i", 0.3958, 0.0741, 0.9902], ["C", "2i", 0.0427, 0.1028, 0.6472], ["C", "2i", 0.0891, 0.1686, 0.7933], ["C", "2i", 0.0945, 0.3507, 0.3289], ["C", "2i", 0.187, 0.3273, 0.8563], ["C", "2i", 0.2225, 0.5116, 0.19], ["C", "2i", 0.2354, 0.8482, 0.1485], ["C", "2i", 0.2702, 0.4331, 0.7776], ["C", "2i", 0.2879, 0.5135, 0.0695], ["C", "2i", 0.3415, 0.3693, 0.3063], ["C", "2i", 0.4, 0.1215, 0.7097], ["C", "2i", 0.3953, 0.7897, 0.7259], ["O", "2i", 0.0527, 0.0573, 0.1733], ["N", "2i", 0.0422, 0.0841, 0.8781], ["N", "2i", 0.1934, 0.3656, 0.9809], ["N", "2i", 0.1935, 0.3704, 0.2374], ["N", "2i", 0.2586, 0.8551, 0.2647], ["N", "2i", 0.3953, 0.1144, 0.8205], ["N", "2i", 0.4881, 0.8285, 0.8321], ["H", "2i", 0.0145, 0.6473, 0.7215], ["H", "2i", 0.0853, 0.9512, 0.3931], ["H", "2i", 0.0815, 0.0156, 0.631], ["H", "2i", 0.0929, 0.1872, 0.5909], ["H", "2i", 0.0668, 0.2418, 0.3554], ["H", "2i", 0.1092, 0.514, 0.1585], ["H", "2i", 0.1554, 0.4409, 0.4206], ["H", "2i", 0.1864, 0.453, 0.7031], ["H", "2i", 0.2829, 0.604, 0.0209], ["H", "2i", 0.3006, 0.6097, 0.2726], ["H", "2i", 0.3272, 0.3844, 0.7206], ["H", "2i", 0.3566, 0.5418, 0.842], ["H", "2i", 0.3146, 0.2631, 0.3379], ["H", "2i", 0.4115, 0.5356, 0.1008], ["H", "2i", 0.4064, 0.4634, 0.395], ["H", "2i", 0.4135, 0.3778, 0.238], ["S", "2i", 0.201, 0.8395, 0.9851], ["S", "2i", 0.2596, 0.7258, 0.5806], ["S", "2i", 0.4053, 0.1329, 0.5543]], "relaxed_in": "r²SCAN+rVV10", "starting_structure": "a measured one from the Crystallography Open Database"}}, "values": {"exfoliation_energy_meV_per_Å2": 17.4, "exfoliation_energy_meV_per_atom": 22, "layer_band_gap_eV": 0.33, "layer_gap_is_direct": null, "layer_least_direct_gap_eV": 0.33, "layer_least_direct_gap_at": "k = (0.5, 0)", "layer_band_gap_hse06_eV": 1.82, "layer_ionisation_energy_eV": 3.29, "layer_electron_affinity_eV": 2.96, "layer_magnetic_order": "antiferromagnetic", "layer_thickness_between_outermost_nuclei_Å": 10.8, "layer_strain_when_freed_percent": {"least": -1.7, "greatest": 0.1}, "layer_spacing_in_the_crystal_Å": 8.88, "shortest_contact_between_layers_Å": 2.34}, "ground_state": {"method": "r²SCAN+rVV10", "program": "dft", "energy_above_hull_meV_per_atom": 258, "magnetic_order": "antiferromagnetic"}, "notes_on_the_results": {"notes": ["The layer's gap comes out indirect, with its valence top at k = (0.5, 0) and its conduction bottom at Γ, but by under 0.1 eV, too little for the method to settle.", "In HSE06, by the DFT code, at the same positions and without spin–orbit coupling, the layer's gap is 1.82 eV. The crystal's gap in HSE06 is 2.22 eV."]}, "run_times": {"this_property": ["r²SCAN+rVV10 single point, 9 runs (80 atoms, spin-polarised): from 69 s (12 k-points, cell with vacuum) to 2.5 min (60 k-points) on 16 vCPUs (AMD EPYC), summing to 18 min.", "r²SCAN+rVV10 relaxation in a fixed cell, 7 runs (80 atoms, spin-polarised): from 3.2 min (12 k-points, cell with vacuum, 9 steps) to 7.2 min (12 k-points, cell with vacuum, 25 steps) on 16 vCPUs (AMD EPYC), summing to 35 min.", "r²SCAN+rVV10 single point with band energies, 2 runs (80 atoms, 12 k-points, spin-polarised, cell with vacuum): 5.9 min (bands at 55 k-points) and 6.0 min (bands at 63 k-points) on 16 vCPUs (AMD EPYC).", "HSE06 single point with band energies, 2 runs (80 atoms, bands at 3 k-points, spin-polarised): 1.9 min (8 k-points) and 11 min (4 k-points, cell with vacuum) on 32 vCPUs (AMD EPYC).", "Together these used 24 vCPU-hours."]}}